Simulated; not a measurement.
{"formula": "CsLiScBr5", "space_group": "C2/c", "property": "spin–orbit splittings at the band edges", "method": {"name": "r²SCAN with spin–orbit coupling", "program": "dft", "known_error": "In our tests on 11 semiconductors with no atom heavier than tellurium, r²SCAN's split-off energies were typically 5% under the measured ones (in Carrier and Wei, arXiv:cond-mat/0403409), while its gaps are usually too narrow, and its spin splittings have had only one test against measurement (Sakano et al., arXiv:1205.3005)."}, "notes": ["The bands, and so the gap, were made self-consistent with spin–orbit coupling, with no atom moved.", "The crystal has an inversion, which with time reversal keeps every level twofold, so no band's spins are split.", "The remaining notes are on the crystal's structure and ground state.", "The gap of a halide in r²SCAN+rVV10 is typically 25 to 35% too narrow, by our tests."], "values": {"r²SCAN_gap_without_the_coupling_eV": 3.31, "r²SCAN_gap_with_the_coupling_eV": 3.2, "valence_top_at": "Γ", "conduction_bottom_at": "Γ", "valence_spin_splitting_meV": 0, "valence_spin_splitting_coefficient_α_eV_Å": 0, "conduction_spin_splitting_meV": 0, "conduction_spin_splitting_coefficient_α_eV_Å": 0}, "structure": {"cell": {"a": 8.992, "b": 12.364, "c": 10.008, "beta": 108.79}, "sites": [["Cs", "4e", 0, 0.3508, 0.25], ["Li", "4e", 0, 0.6877, 0.25], ["Sc", "4a", 0, 0, 0], ["Br", "4e", 0, 0.0672, 0.25], ["Br", "8f", 0.1005, 0.1951, 0.5938], ["Br", "8f", 0.2072, 0.426, 0.9454]], "relaxed_in": "r²SCAN+rVV10", "starting_structure": "a calculated one from the Alexandria database"}, "ground_state": {"method": "r²SCAN+rVV10", "program": "dft", "energy_above_hull_meV_per_atom": 67, "magnetic_order": "none"}, "notes_on_the_results": {"notes": ["Without the coupling, neither edge is a threefold level that lies clear of the other bands, so no split-off energy is given."]}, "run_times": {"this_property": ["r²SCAN single point (16 atoms, 18 k-points): 11 s on 4 vCPUs (Intel Xeon).", "r²SCAN single point (16 atoms, 84 k-points): 13 s on 16 vCPUs (Intel Xeon).", "r²SCAN single point with band energies, 3 runs (16 atoms, 18 k-points): from 10 s (bands at 30 k-points) to 11 s (bands at 27 k-points) on 16 vCPUs (Intel Xeon), summing to 32 s.", "r²SCAN+SOC single point with band energies (16 atoms, 18 k-points, with a search for the band edges over many further k-points): 12 s on 16 vCPUs (AMD EPYC).", "Together these used 16 vCPU-minutes."]}}